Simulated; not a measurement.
{"material": "amorphous Zn₀.₈La₀.₂O₁.₁ on GaN", "family": "amorphous insulators on GaN and silicon carbide", "design": {"channel": "GaN", "host": "Zn", "guest": "La", "share": 0.2, "nitrogen": 0}, "what": "one periodic stack of amorphous Zn₀.₈La₀.₂O₁.₁ and GaN(0001), with two interfaces", "formula": "Ga120La12Zn48H18N120O75", "method": "Quenched from the melt with the learned potential PET-MAD, and partly relaxed in r²SCAN with the channel's inner planes held. The barriers use this stack's line-up, HSE06 edges for the channel, and dielectric-dependent PBE0 edges for the vibrating glass. The channel is two mirrored halves, whose backs are capped with hydrogen and face each other across a gap.", "check_against_measurements": {"summary": "Barriers for holes were compared with 18 photoemission values from three groups, mostly of simple oxides on GaN. A change of insulator within one group's values was 0.63 eV off, against 1.03 eV for predicting no change, but among the metal oxides alone it was hardly better than predicting no change. Barriers for electrons failed the same check (1.6 eV off, no better than no change), and oxynitrides, the interface's own dipole and the other properties are unchecked.", "properties": {"barrier for holes": {"bar": "missed, with an error in a change of 0.63 eV, where 0.5 was allowed and predicting no change gives 1.03", "least_change_taken_as_resolved": "0.65 eV"}}, "failed": {"barrier for electrons": "an error in a change of 1.63 eV, against a bar of 0.50 and 1.60 for predicting no change"}}, "known_limit": "Against 12 measured cases on GaN and SiC, ten of this method's conduction edges were within about 0.8 eV, as often high as low. MgO's was about 3 eV too low, and that of an oxide of Al and Ti 1.5 eV too high. So a change in the barrier for electrons between insulators was no better than predicting none.", "caveats": ["By our own rule, a cell is partly crystallised if its cations' strongest Bragg peak is over half a perfect crystal's. Glassy ones have 0.15 to 0.4 of it, and some lie between.", "The hybrid's gaps of these glasses can miss those of real films by about 2 eV either way. Silica's is 9.9 eV against a measured 8.9 (Afanas'ev and Stesmans, 2000), and MgO's barriers on GaN are 2.3 eV for holes and 0.1 for electrons, against a measured 1.2 and 2.8 (Supardan and colleagues, 2019)."], "against_photoemission": "This very pair wasn't compared. In the check's ZnO on GaN, the barrier for holes is 0.71 eV below one group's measured value. This design may miss by another amount.", "quench_ps": 14.1, "partly_crystallised": false, "strongest_bragg_peak_of_the_cations": 0.228, "barriers_ev": {"electrons": -0.09, "holes": 0.573}, "r2scan_gap_at_one_k_point_ev": 2.225, "largest_force_left_ev_angstrom": 0.097, "structure_from_learned_potential": {"lattice_angstrom": [[9.567, 5.524, 0.0], [-9.567, 5.524, 0.0], [0.0, 0.0, 47.939]], "sites_fractional": [["Ga", 0.9981, 0.4975, 0.5842], ["Ga", 0.1685, 0.8356, 0.5833], ["Ga", 0.9966, 0.996, 0.5863], ["Ga", 0.1677, 0.3313, 0.5861], ["Ga", 0.333, 0.6685, 0.5826], ["Ga", 0.3355, 0.1675, 0.585], ["Ga", 0.5009, 0.5039, 0.5856], ["Ga", 0.6666, 0.8362, 0.5827], ["Ga", 0.5007, 0.001, 0.5849], ["Ga", 0.6674, 0.3354, 0.5859], ["Ga", 0.8365, 0.6691, 0.5862], ["Ga", 0.8352, 0.1664, 0.5856], ["N", 0.1634, 0.6654, 0.571], ["N", 0.3356, 0.0028, 0.5712], ["N", 0.1656, 0.1642, 0.573], ["N", 0.3318, 0.4983, 0.5718], ["N", 0.4991, 0.8355, 0.5705], ["N", 0.5013, 0.3357, 0.5724], ["N", 0.6691, 0.6672, 0.572], ["N", 0.8366, 0.0027, 0.5713], ["N", 0.6685, 0.1693, 0.5723], ["N", 0.8326, 0.5011, 0.5723], ["N", 0.0001, 0.8337, 0.5716], ["N", 0.0031, 0.3331, 0.5721], ["Ga", 0.166, 0.6663, 0.5306], ["Ga", 0.334, 0.0007, 0.5308], ["Ga", 0.1662, 0.1661, 0.5317], ["Ga", 0.333, 0.499, 0.5311], ["Ga", 0.5, 0.8341, 0.5304], ["Ga", 0.5004, 0.3337, 0.5314], ["Ga", 0.6671, 0.6662, 0.5312], ["Ga", 0.8346, 0.001, 0.5309], ["Ga", 0.6671, 0.1672, 0.5314], ["Ga", 0.833, 0.5003, 0.5313], ["Ga", 0.9995, 0.8334, 0.5311], ["Ga", 0.0007, 0.333, 0.5313], ["N", 0.0, 0.5, 0.5178], ["N", 0.1667, 0.8333, 0.5178], ["N", 0.0, 0.0, 0.5178], ["N", 0.1667, 0.3333, 0.5178], ["N", 0.3333, 0.6667, 0.5178], ["N", 0.3333, 0.1667, 0.5178], ["N", 0.5, 0.5, 0.5178], ["N", 0.6667, 0.8333, 0.5178], ["N", 0.5, 0.0, 0.5178], ["N", 0.6667, 0.3333, 0.5178], ["N", 0.8333, 0.6667, 0.5178], ["N", 0.8333, 0.1667, 0.5178], ["Ga", 0.0, 0.5, 0.4769], ["Ga", 0.1667, 0.8333, 0.4769], ["Ga", 0.0, 0.0, 0.4769], ["Ga", 0.1667, 0.3333, 0.4769], ["Ga", 0.3333, 0.6667, 0.4769], ["Ga", 0.3333, 0.1667, 0.4769], ["Ga", 0.5, 0.5, 0.4769], ["Ga", 0.6667, 0.8333, 0.4769], ["Ga", 0.5, 0.0, 0.4769], ["Ga", 0.6667, 0.3333, 0.4769], ["Ga", 0.8333, 0.6667, 0.4769], ["Ga", 0.8333, 0.1667, 0.4769], ["N", 0.1667, 0.6667, 0.4636], ["N", 0.3333, 1.0, 0.4636], ["N", 0.1667, 0.1667, 0.4636], ["N", 0.3333, 0.5, 0.4636], ["N", 0.5, 0.8333, 0.4636], ["N", 0.5, 0.3333, 0.4636], ["N", 0.6667, 0.6667, 0.4636], ["N", 0.8333, 1.0, 0.4636], ["N", 0.6667, 0.1667, 0.4636], ["N", 0.8333, 0.5, 0.4636], ["N", 0.0, 0.8333, 0.4636], ["N", 1.0, 0.3333, 0.4636], ["Ga", 0.1667, 0.6667, 0.4227], ["Ga", 0.3333, 1.0, 0.4227], ["Ga", 0.1667, 0.1667, 0.4227], ["Ga", 0.3333, 0.5, 0.4227], ["Ga", 0.5, 0.8333, 0.4227], ["Ga", 0.5, 0.3333, 0.4227], ["Ga", 0.6667, 0.6667, 0.4227], ["Ga", 0.8333, 1.0, 0.4227], ["Ga", 0.6667, 0.1667, 0.4227], ["Ga", 0.8333, 0.5, 0.4227], ["Ga", 0.0, 0.8333, 0.4227], ["Ga", 1.0, 0.3333, 0.4227], ["N", 0.0, 0.5, 0.4094], ["N", 0.1667, 0.8333, 0.4094], ["N", 0.0, 0.0, 0.4094], ["N", 0.1667, 0.3333, 0.4094], ["N", 0.3333, 0.6667, 0.4094], ["N", 0.3333, 0.1667, 0.4094], ["N", 0.5, 0.5, 0.4094], ["N", 0.6667, 0.8333, 0.4094], ["N", 0.5, 0.0, 0.4094], ["N", 0.6667, 0.3333, 0.4094], ["N", 0.8333, 0.6667, 0.4094], ["N", 0.8333, 0.1667, 0.4094], ["Ga", 0.0, 0.5, 0.3686], ["Ga", 0.1667, 0.8333, 0.3686], ["Ga", 0.0, 0.0, 0.3686], ["Ga", 0.1667, 0.3333, 0.3686], ["Ga", 0.3333, 0.6667, 0.3686], ["Ga", 0.3333, 0.1667, 0.3686], ["Ga", 0.5, 0.5, 0.3686], ["Ga", 0.6667, 0.8333, 0.3686], ["Ga", 0.5, 0.0, 0.3686], ["Ga", 0.6667, 0.3333, 0.3686], ["Ga", 0.8333, 0.6667, 0.3686], ["Ga", 0.8333, 0.1667, 0.3686], ["N", 0.1667, 0.6667, 0.3552], ["N", 0.3333, 1.0, 0.3552], ["N", 0.1667, 0.1667, 0.3552], ["N", 0.3333, 0.5, 0.3552], ["N", 0.5, 0.8333, 0.3552], ["N", 0.5, 0.3333, 0.3552], ["N", 0.6667, 0.6667, 0.3552], ["N", 0.8333, 1.0, 0.3552], ["N", 0.6667, 0.1667, 0.3552], ["N", 0.8333, 0.5, 0.3552], ["N", 0.0, 0.8333, 0.3552], ["N", 1.0, 0.3333, 0.3552], ["H", 0.3333, 1.0, 0.3339], ["H", 0.1667, 0.1667, 0.3339], ["H", 0.3333, 0.5, 0.3339], ["H", 0.5, 0.8333, 0.3339], ["H", 0.6667, 0.6667, 0.3339], ["H", 0.6667, 0.1667, 0.3339], ["H", 0.8333, 0.5, 0.3339], ["H", 0.0, 0.8333, 0.3339], ["H", 1.0, 0.3333, 0.3339], ["Ga", 0.0043, 0.5079, 0.999], ["Ga", 0.1729, 0.8415, 0.9976], ["Ga", 0.9998, 0.0054, 0.9995], ["Ga", 0.17, 0.3421, 0.001], ["Ga", 0.3375, 0.6743, 0.0001], ["Ga", 0.3342, 0.1756, 0.0006], ["Ga", 0.5035, 0.507, 0.0014], ["Ga", 0.6707, 0.8385, 0.0027], ["Ga", 0.5087, 0.0039, 0.9997], ["Ga", 0.6673, 0.3349, 0.0007], ["Ga", 0.8378, 0.6701, 0.9989], ["Ga", 0.8367, 0.171, 0.0004], ["N", 0.1694, 0.6746, 0.0126], ["N", 0.3392, 0.0078, 0.0117], ["N", 0.167, 0.1724, 0.0133], ["N", 0.337, 0.5064, 0.0137], ["N", 0.5025, 0.8373, 0.0143], ["N", 0.5014, 0.3391, 0.0137], ["N", 0.6722, 0.6696, 0.0136], ["N", 0.8375, 0.0062, 0.0145], ["N", 0.6704, 0.1706, 0.0138], ["N", 0.8358, 0.5039, 0.0127], ["N", 0.0041, 0.8382, 0.0119], ["N", 0.0029, 0.3408, 0.0132], ["Ga", 0.1668, 0.6678, 0.0536], ["Ga", 0.334, 0.0005, 0.0534], ["Ga", 0.1664, 0.1671, 0.0542], ["Ga", 0.3338, 0.501, 0.0544], ["Ga", 0.4999, 0.8338, 0.0546], ["Ga", 0.5003, 0.3339, 0.0544], ["Ga", 0.668, 0.6668, 0.0544], ["Ga", 0.8346, 0.0013, 0.0546], ["Ga", 0.6671, 0.1668, 0.0543], ["Ga", 0.834, 0.5007, 0.0538], ["Ga", 0.0008, 0.8339, 0.0534], ["Ga", 0.0001, 0.3344, 0.0541], ["N", 0.0, 0.5, 0.0675], ["N", 0.1667, 0.8333, 0.0675], ["N", 0.0, 0.0, 0.0675], ["N", 0.1667, 0.3333, 0.0675], ["N", 0.3333, 0.6667, 0.0675], ["N", 0.3333, 0.1667, 0.0675], ["N", 0.5, 0.5, 0.0675], ["N", 0.6667, 0.8333, 0.0675], ["N", 0.5, 0.0, 0.0675], ["N", 0.6667, 0.3333, 0.0675], ["N", 0.8333, 0.6667, 0.0675], ["N", 0.8333, 0.1667, 0.0675], ["Ga", 0.0, 0.5, 0.1084], ["Ga", 0.1667, 0.8333, 0.1084], ["Ga", 0.0, 0.0, 0.1084], ["Ga", 0.1667, 0.3333, 0.1084], ["Ga", 0.3333, 0.6667, 0.1084], ["Ga", 0.3333, 0.1667, 0.1084], ["Ga", 0.5, 0.5, 0.1084], ["Ga", 0.6667, 0.8333, 0.1084], ["Ga", 0.5, 0.0, 0.1084], ["Ga", 0.6667, 0.3333, 0.1084], ["Ga", 0.8333, 0.6667, 0.1084], ["Ga", 0.8333, 0.1667, 0.1084], ["N", 0.1667, 0.6667, 0.1217], ["N", 0.3333, 1.0, 0.1217], ["N", 0.1667, 0.1667, 0.1217], ["N", 0.3333, 0.5, 0.1217], ["N", 0.5, 0.8333, 0.1217], ["N", 0.5, 0.3333, 0.1217], ["N", 0.6667, 0.6667, 0.1217], ["N", 0.8333, 1.0, 0.1217], ["N", 0.6667, 0.1667, 0.1217], ["N", 0.8333, 0.5, 0.1217], ["N", 0.0, 0.8333, 0.1217], ["N", 1.0, 0.3333, 0.1217], ["Ga", 0.1667, 0.6667, 0.1625], ["Ga", 0.3333, 1.0, 0.1625], ["Ga", 0.1667, 0.1667, 0.1625], ["Ga", 0.3333, 0.5, 0.1625], ["Ga", 0.5, 0.8333, 0.1625], ["Ga", 0.5, 0.3333, 0.1625], ["Ga", 0.6667, 0.6667, 0.1625], ["Ga", 0.8333, 1.0, 0.1625], ["Ga", 0.6667, 0.1667, 0.1625], ["Ga", 0.8333, 0.5, 0.1625], ["Ga", 0.0, 0.8333, 0.1625], ["Ga", 1.0, 0.3333, 0.1625], ["N", 0.0, 0.5, 0.1759], ["N", 0.1667, 0.8333, 0.1759], ["N", 0.0, 0.0, 0.1759], ["N", 0.1667, 0.3333, 0.1759], ["N", 0.3333, 0.6667, 0.1759], ["N", 0.3333, 0.1667, 0.1759], ["N", 0.5, 0.5, 0.1759], ["N", 0.6667, 0.8333, 0.1759], ["N", 0.5, 0.0, 0.1759], ["N", 0.6667, 0.3333, 0.1759], ["N", 0.8333, 0.6667, 0.1759], ["N", 0.8333, 0.1667, 0.1759], ["Ga", 0.0, 0.5, 0.2167], ["Ga", 0.1667, 0.8333, 0.2167], ["Ga", 0.0, 0.0, 0.2167], ["Ga", 0.1667, 0.3333, 0.2167], ["Ga", 0.3333, 0.6667, 0.2167], ["Ga", 0.3333, 0.1667, 0.2167], ["Ga", 0.5, 0.5, 0.2167], ["Ga", 0.6667, 0.8333, 0.2167], ["Ga", 0.5, 0.0, 0.2167], ["Ga", 0.6667, 0.3333, 0.2167], ["Ga", 0.8333, 0.6667, 0.2167], ["Ga", 0.8333, 0.1667, 0.2167], ["N", 0.1667, 0.6667, 0.2301], ["N", 0.3333, 1.0, 0.2301], ["N", 0.1667, 0.1667, 0.2301], ["N", 0.3333, 0.5, 0.2301], ["N", 0.5, 0.8333, 0.2301], ["N", 0.5, 0.3333, 0.2301], ["N", 0.6667, 0.6667, 0.2301], ["N", 0.8333, 1.0, 0.2301], ["N", 0.6667, 0.1667, 0.2301], ["N", 0.8333, 0.5, 0.2301], ["N", 0.0, 0.8333, 0.2301], ["N", 1.0, 0.3333, 0.2301], ["H", 0.3333, 1.0, 0.2513], ["H", 0.1667, 0.1667, 0.2513], ["H", 0.3333, 0.5, 0.2513], ["H", 0.5, 0.8333, 0.2513], ["H", 0.6667, 0.6667, 0.2513], ["H", 0.6667, 0.1667, 0.2513], ["H", 0.8333, 0.5, 0.2513], ["H", 0.0, 0.8333, 0.2513], ["H", 1.0, 0.3333, 0.2513], ["O", 0.6618, 0.9605, 0.8004], ["O", 0.4674, 0.4835, 0.8649], ["O", 0.4582, 0.3663, 0.7571], ["O", 0.6463, 0.3252, 0.9628], ["La", 0.6573, 0.6531, 0.8289], ["La", 0.1369, 0.0255, 0.8256], ["Zn", 0.5141, 0.6753, 0.8849], ["O", 0.5563, 0.3081, 0.9101], ["Zn", 0.5029, 0.0203, 0.7056], ["Zn", 0.9996, 0.3284, 0.6417], ["Zn", 0.5069, 0.3623, 0.9453], ["Zn", 0.4966, 0.345, 0.6398], ["Zn", 0.0419, 0.8305, 0.6478], ["Zn", 0.4655, 0.3322, 0.7959], ["Zn", 0.1118, 0.8042, 0.7591], ["O", 0.2901, 0.1183, 0.8666], ["Zn", 0.6741, 0.17, 0.6381], ["Zn", 0.4625, 0.5407, 0.7433], ["O", 0.1747, 0.3575, 0.9614], ["Zn", 0.8462, 0.5176, 0.6444], ["Zn", 0.493, 0.8526, 0.8266], ["O", 0.846, 0.0194, 0.7121], ["O", 0.6651, 0.8469, 0.6201], ["La", 0.9382, 0.5198, 0.7169], ["Zn", 0.2752, 0.4143, 0.8791], ["Zn", 0.329, 0.5029, 0.6399], ["Zn", 0.764, 0.0256, 0.8482], ["O", 0.5009, 0.1877, 0.7198], ["O", 0.5077, 0.52, 0.961], ["O", 0.3664, 0.9068, 0.9028], ["Zn", 0.2304, 0.7308, 0.6881], ["Zn", 0.2214, 0.5714, 0.7904], ["O", 0.0668, 0.3797, 0.7925], ["Zn", 0.0, 0.338, 0.9466], ["O", 0.0064, 0.6109, 0.8991], ["O", 0.3143, 0.7055, 0.8196], ["Zn", 0.992, 0.4581, 0.8726], ["O", 0.9197, 0.5292, 0.8449], ["O", 0.221, 0.9449, 0.7889], ["O", 0.0535, 0.6764, 0.6691], ["Zn", 0.1549, 0.1836, 0.946], ["La", 0.1784, 0.2761, 0.7638], ["Zn", 0.8379, 0.9451, 0.7968], ["O", 0.8416, 0.6708, 0.9587], ["Zn", 0.1569, 0.1364, 0.6415], ["La", 0.7366, 0.0722, 0.7538], ["O", 0.2902, 0.3985, 0.7217], ["Zn", 0.6248, 0.2955, 0.6882], ["O", 0.6787, 0.7487, 0.6726], ["Zn", 0.3332, 0.944, 0.8657], ["O", 0.2946, 0.8982, 0.7349], ["O", 0.3698, 0.9134, 0.6761], ["O", 0.9725, 0.7976, 0.734], ["La", 0.5152, 0.2971, 0.8622], ["O", 0.1808, 0.6147, 0.7203], ["O", 0.9503, 0.068, 0.7663], ["O", 0.0181, 0.89, 0.9051], ["O", 0.0072, 0.0129, 0.9608], ["Zn", 0.987, 0.2165, 0.8904], ["Zn", 0.1979, 0.4634, 0.6985], ["Zn", 0.6799, 0.6862, 0.9462], ["La", 0.7064, 0.9905, 0.9329], ["O", 0.9897, 0.9762, 0.6254], ["Zn", 0.8403, 0.8597, 0.8873], ["O", 0.0935, 0.3601, 0.8613], ["O", 0.9914, 0.4906, 0.6234], ["O", 0.5733, 0.1624, 0.7759], ["O", 0.1538, 0.8407, 0.8477], ["O", 0.3313, 0.2018, 0.9612], ["O", 0.6705, 0.1469, 0.6787], ["O", 0.8541, 0.6815, 0.6255], ["O", 0.6728, 0.7554, 0.9103], ["O", 0.8395, 0.179, 0.6238], ["Zn", 0.856, 0.1911, 0.6964], ["O", 0.8044, 0.2255, 0.8303], ["O", 0.0762, 0.6452, 0.7828], ["Zn", 0.3605, 0.748, 0.7395], ["O", 0.8349, 0.2812, 0.7315], ["O", 0.6437, 0.6495, 0.7261], ["O", 0.7854, 0.4941, 0.7559], ["O", 0.0117, 0.3587, 0.6813], ["O", 0.784, 0.7546, 0.7895], ["La", 0.8152, 0.4592, 0.9289], ["Zn", 0.3338, 0.0014, 0.6428], ["Zn", 0.7898, 0.6761, 0.7538], ["O", 0.2744, 0.2388, 0.8051], ["Zn", 0.3647, 0.2726, 0.7131], ["O", 0.1663, 0.3188, 0.6266], ["O", 0.3725, 0.6185, 0.7646], ["O", 0.1846, 0.8604, 0.9582], ["Zn", 0.1489, 0.0664, 0.8934], ["O", 0.8524, 0.7677, 0.8543], ["Zn", 0.6249, 0.1227, 0.8124], ["La", 0.5133, 0.8233, 0.6537], ["O", 0.6849, 0.8407, 0.9651], ["O", 0.9442, 0.0634, 0.8289], ["Zn", 0.9856, 0.9837, 0.7317], ["Zn", 0.7975, 0.8167, 0.6395], ["Zn", 0.3451, 0.5224, 0.9444], ["O", 0.5031, 0.0088, 0.6237], ["Zn", 0.3817, 0.0406, 0.7645], ["O", 0.6217, 0.415, 0.8194], ["Zn", 0.2174, 0.9769, 0.7062], ["Zn", 0.1594, 0.6584, 0.6365], ["Zn", 0.0074, 0.8503, 0.9446], ["O", 0.4876, 0.0351, 0.8408], ["O", 0.3358, 0.6733, 0.9622], ["O", 0.0036, 0.5094, 0.9599], ["Zn", 0.688, 0.8305, 0.7095], ["O", 0.7694, 0.4882, 0.6824], ["O", 0.3341, 0.5738, 0.9057], ["O", 0.1845, 0.8382, 0.6215], ["O", 0.4878, 0.3669, 0.6801], ["O", 0.1655, 0.2378, 0.9063], ["Zn", 0.1909, 0.7759, 0.8134], ["O", 0.8292, 0.0352, 0.8873], ["O", 0.5286, 0.0023, 0.9611], ["Zn", 0.9807, 0.7067, 0.8665], ["O", 0.6026, 0.8135, 0.8536], ["O", 0.1717, 0.0059, 0.6688], ["O", 0.4874, 0.5001, 0.624], ["Zn", 0.6144, 0.3244, 0.7493], ["O", 0.1931, 0.1089, 0.7297], ["O", 0.327, 0.6673, 0.6208], ["O", 0.8456, 0.173, 0.962], ["O", 0.3232, 0.6072, 0.6722], ["O", 0.9171, 0.3291, 0.9092], ["O", 0.6679, 0.3425, 0.6256], ["La", 0.8705, 0.4469, 0.8016], ["Zn", 0.0035, 0.2655, 0.8256], ["La", 0.4091, 0.0695, 0.9357], ["O", 0.5494, 0.8885, 0.7237], ["Zn", 0.638, 0.5666, 0.6875], ["La", 0.2113, 0.697, 0.9261], ["O", 0.3387, 0.1691, 0.6243]]}, "structure_after_r2scan": {"lattice_angstrom": [[9.567, 5.524, 0.0], [-9.567, 5.524, 0.0], [0.0, 0.0, 47.939]], "sites_fractional": [["Ga", 0.9957, 0.4937, 0.5845], ["Ga", 0.1657, 0.8315, 0.5836], ["Ga", 0.9934, 0.9919, 0.5864], ["Ga", 0.1647, 0.3268, 0.5864], ["Ga", 0.3304, 0.6645, 0.583], ["Ga", 0.3322, 0.1628, 0.5855], ["Ga", 0.4981, 0.4996, 0.5859], ["Ga", 0.6638, 0.8327, 0.5832], ["Ga", 0.4977, 0.9966, 0.5851], ["Ga", 0.6645, 0.331, 0.5861], ["Ga", 0.8341, 0.6652, 0.5863], ["Ga", 0.8325, 0.1629, 0.5857], ["N", 0.1614, 0.662, 0.5711], ["N", 0.3329, 0.9989, 0.5714], ["N", 0.1632, 0.1604, 0.5731], ["N", 0.3294, 0.4946, 0.572], ["N", 0.4965, 0.8315, 0.5707], ["N", 0.4983, 0.3314, 0.5726], ["N", 0.6667, 0.6638, 0.5723], ["N", 0.8336, 0.999, 0.5714], ["N", 0.6658, 0.1653, 0.5723], ["N", 0.8303, 0.4973, 0.5725], ["N", 0.9976, 0.83, 0.5717], ["N", 0.0007, 0.3296, 0.5722], ["Ga", 0.1657, 0.666, 0.5308], ["Ga", 0.3338, 0.0003, 0.531], ["Ga", 0.166, 0.1657, 0.5318], ["Ga", 0.3327, 0.4986, 0.5313], ["Ga", 0.4997, 0.8337, 0.5305], ["Ga", 0.5, 0.3332, 0.5316], ["Ga", 0.6669, 0.6658, 0.5314], ["Ga", 0.8341, 0.0006, 0.5311], ["Ga", 0.6667, 0.1667, 0.5315], ["Ga", 0.8327, 0.4999, 0.5315], ["Ga", 0.9992, 0.833, 0.5312], ["Ga", 0.0005, 0.3327, 0.5314], ["N", 0.0, 0.5, 0.5178], ["N", 0.1667, 0.8333, 0.5178], ["N", 0.0, 0.0, 0.5178], ["N", 0.1667, 0.3333, 0.5178], ["N", 0.3333, 0.6667, 0.5178], ["N", 0.3333, 0.1667, 0.5178], ["N", 0.5, 0.5, 0.5178], ["N", 0.6667, 0.8333, 0.5178], ["N", 0.5, 0.0, 0.5178], ["N", 0.6667, 0.3333, 0.5178], ["N", 0.8333, 0.6667, 0.5178], ["N", 0.8333, 0.1667, 0.5178], ["Ga", 0.0, 0.5, 0.4769], ["Ga", 0.1667, 0.8333, 0.4769], ["Ga", 0.0, 0.0, 0.4769], ["Ga", 0.1667, 0.3333, 0.4769], ["Ga", 0.3333, 0.6667, 0.4769], ["Ga", 0.3333, 0.1667, 0.4769], ["Ga", 0.5, 0.5, 0.4769], ["Ga", 0.6667, 0.8333, 0.4769], ["Ga", 0.5, 0.0, 0.4769], ["Ga", 0.6667, 0.3333, 0.4769], ["Ga", 0.8333, 0.6667, 0.4769], ["Ga", 0.8333, 0.1667, 0.4769], ["N", 0.1667, 0.6667, 0.4636], ["N", 0.3333, 1.0, 0.4636], ["N", 0.1667, 0.1667, 0.4636], ["N", 0.3333, 0.5, 0.4636], ["N", 0.5, 0.8333, 0.4636], ["N", 0.5, 0.3333, 0.4636], ["N", 0.6667, 0.6667, 0.4636], ["N", 0.8333, 1.0, 0.4636], ["N", 0.6667, 0.1667, 0.4636], ["N", 0.8333, 0.5, 0.4636], ["N", 0.0, 0.8333, 0.4636], ["N", 1.0, 0.3333, 0.4636], ["Ga", 0.1667, 0.6667, 0.4227], ["Ga", 0.3333, 1.0, 0.4227], ["Ga", 0.1667, 0.1667, 0.4227], ["Ga", 0.3333, 0.5, 0.4227], ["Ga", 0.5, 0.8333, 0.4227], ["Ga", 0.5, 0.3333, 0.4227], ["Ga", 0.6667, 0.6667, 0.4227], ["Ga", 0.8333, 1.0, 0.4227], ["Ga", 0.6667, 0.1667, 0.4227], ["Ga", 0.8333, 0.5, 0.4227], ["Ga", 0.0, 0.8333, 0.4227], ["Ga", 1.0, 0.3333, 0.4227], ["N", 0.0, 0.5, 0.4094], ["N", 0.1667, 0.8333, 0.4094], ["N", 0.0, 0.0, 0.4094], ["N", 0.1667, 0.3333, 0.4094], ["N", 0.3333, 0.6667, 0.4094], ["N", 0.3333, 0.1667, 0.4094], ["N", 0.5, 0.5, 0.4094], ["N", 0.6667, 0.8333, 0.4094], ["N", 0.5, 0.0, 0.4094], ["N", 0.6667, 0.3333, 0.4094], ["N", 0.8333, 0.6667, 0.4094], ["N", 0.8333, 0.1667, 0.4094], ["Ga", 0.0, 0.5, 0.3686], ["Ga", 0.1667, 0.8333, 0.3686], ["Ga", 0.0, 0.0, 0.3686], ["Ga", 0.1667, 0.3333, 0.3686], ["Ga", 0.3333, 0.6667, 0.3686], ["Ga", 0.3333, 0.1667, 0.3686], ["Ga", 0.5, 0.5, 0.3686], ["Ga", 0.6667, 0.8333, 0.3686], ["Ga", 0.5, 0.0, 0.3686], ["Ga", 0.6667, 0.3333, 0.3686], ["Ga", 0.8333, 0.6667, 0.3686], ["Ga", 0.8333, 0.1667, 0.3686], ["N", 0.1667, 0.6667, 0.3552], ["N", 0.3333, 1.0, 0.3552], ["N", 0.1667, 0.1667, 0.3552], ["N", 0.3333, 0.5, 0.3552], ["N", 0.5, 0.8333, 0.3552], ["N", 0.5, 0.3333, 0.3552], ["N", 0.6667, 0.6667, 0.3552], ["N", 0.8333, 1.0, 0.3552], ["N", 0.6667, 0.1667, 0.3552], ["N", 0.8333, 0.5, 0.3552], ["N", 0.0, 0.8333, 0.3552], ["N", 1.0, 0.3333, 0.3552], ["H", 0.3333, 1.0, 0.3339], ["H", 0.1667, 0.1667, 0.3339], ["H", 0.3333, 0.5, 0.3339], ["H", 0.5, 0.8333, 0.3339], ["H", 0.6667, 0.6667, 0.3339], ["H", 0.6667, 0.1667, 0.3339], ["H", 0.8333, 0.5, 0.3339], ["H", 0.0, 0.8333, 0.3339], ["H", 1.0, 0.3333, 0.3339], ["Ga", 0.0027, 0.505, 0.9989], ["Ga", 0.1711, 0.8385, 0.9975], ["Ga", 0.9987, 0.0024, 0.9996], ["Ga", 0.1685, 0.3394, 0.0009], ["Ga", 0.3362, 0.6718, 0.9999], ["Ga", 0.3334, 0.1728, 0.0006], ["Ga", 0.5019, 0.5041, 0.0013], ["Ga", 0.6698, 0.8363, 0.0028], ["Ga", 0.5074, 0.0018, 0.9996], ["Ga", 0.6668, 0.3328, 0.0007], ["Ga", 0.8358, 0.6671, 0.9989], ["Ga", 0.8353, 0.1679, 0.0005], ["N", 0.1682, 0.6721, 0.0126], ["N", 0.3378, 0.0051, 0.0118], ["N", 0.1663, 0.1703, 0.0134], ["N", 0.3358, 0.5041, 0.0137], ["N", 0.5015, 0.8353, 0.0143], ["N", 0.5007, 0.3368, 0.0138], ["N", 0.6707, 0.667, 0.0137], ["N", 0.8368, 0.0037, 0.0147], ["N", 0.6694, 0.1684, 0.0139], ["N", 0.8351, 0.5018, 0.0129], ["N", 0.0025, 0.8352, 0.012], ["N", 0.0018, 0.3384, 0.0133], ["Ga", 0.1665, 0.6676, 0.0535], ["Ga", 0.3338, 0.0001, 0.0533], ["Ga", 0.1663, 0.167, 0.0541], ["Ga", 0.3336, 0.5007, 0.0543], ["Ga", 0.4997, 0.8336, 0.0545], ["Ga", 0.5001, 0.3337, 0.0543], ["Ga", 0.6678, 0.6664, 0.0543], ["Ga", 0.8345, 0.0011, 0.0546], ["Ga", 0.667, 0.1666, 0.0542], ["Ga", 0.834, 0.5006, 0.0537], ["Ga", 0.0005, 0.8334, 0.0533], ["Ga", 1.0, 0.3342, 0.054], ["N", 0.0, 0.5, 0.0675], ["N", 0.1667, 0.8333, 0.0675], ["N", 0.0, 0.0, 0.0675], ["N", 0.1667, 0.3333, 0.0675], ["N", 0.3333, 0.6667, 0.0675], ["N", 0.3333, 0.1667, 0.0675], ["N", 0.5, 0.5, 0.0675], ["N", 0.6667, 0.8333, 0.0675], ["N", 0.5, 0.0, 0.0675], ["N", 0.6667, 0.3333, 0.0675], ["N", 0.8333, 0.6667, 0.0675], ["N", 0.8333, 0.1667, 0.0675], ["Ga", 0.0, 0.5, 0.1084], ["Ga", 0.1667, 0.8333, 0.1084], ["Ga", 0.0, 0.0, 0.1084], ["Ga", 0.1667, 0.3333, 0.1084], ["Ga", 0.3333, 0.6667, 0.1084], ["Ga", 0.3333, 0.1667, 0.1084], ["Ga", 0.5, 0.5, 0.1084], ["Ga", 0.6667, 0.8333, 0.1084], ["Ga", 0.5, 0.0, 0.1084], ["Ga", 0.6667, 0.3333, 0.1084], ["Ga", 0.8333, 0.6667, 0.1084], ["Ga", 0.8333, 0.1667, 0.1084], ["N", 0.1667, 0.6667, 0.1217], ["N", 0.3333, 1.0, 0.1217], ["N", 0.1667, 0.1667, 0.1217], ["N", 0.3333, 0.5, 0.1217], ["N", 0.5, 0.8333, 0.1217], ["N", 0.5, 0.3333, 0.1217], ["N", 0.6667, 0.6667, 0.1217], ["N", 0.8333, 1.0, 0.1217], ["N", 0.6667, 0.1667, 0.1217], ["N", 0.8333, 0.5, 0.1217], ["N", 0.0, 0.8333, 0.1217], ["N", 1.0, 0.3333, 0.1217], ["Ga", 0.1667, 0.6667, 0.1625], ["Ga", 0.3333, 1.0, 0.1625], ["Ga", 0.1667, 0.1667, 0.1625], ["Ga", 0.3333, 0.5, 0.1625], ["Ga", 0.5, 0.8333, 0.1625], ["Ga", 0.5, 0.3333, 0.1625], ["Ga", 0.6667, 0.6667, 0.1625], ["Ga", 0.8333, 1.0, 0.1625], ["Ga", 0.6667, 0.1667, 0.1625], ["Ga", 0.8333, 0.5, 0.1625], ["Ga", 0.0, 0.8333, 0.1625], ["Ga", 1.0, 0.3333, 0.1625], ["N", 0.0, 0.5, 0.1759], ["N", 0.1667, 0.8333, 0.1759], ["N", 0.0, 0.0, 0.1759], ["N", 0.1667, 0.3333, 0.1759], ["N", 0.3333, 0.6667, 0.1759], ["N", 0.3333, 0.1667, 0.1759], ["N", 0.5, 0.5, 0.1759], ["N", 0.6667, 0.8333, 0.1759], ["N", 0.5, 0.0, 0.1759], ["N", 0.6667, 0.3333, 0.1759], ["N", 0.8333, 0.6667, 0.1759], ["N", 0.8333, 0.1667, 0.1759], ["Ga", 0.0, 0.5, 0.2167], ["Ga", 0.1667, 0.8333, 0.2167], ["Ga", 0.0, 0.0, 0.2167], ["Ga", 0.1667, 0.3333, 0.2167], ["Ga", 0.3333, 0.6667, 0.2167], ["Ga", 0.3333, 0.1667, 0.2167], ["Ga", 0.5, 0.5, 0.2167], ["Ga", 0.6667, 0.8333, 0.2167], ["Ga", 0.5, 0.0, 0.2167], ["Ga", 0.6667, 0.3333, 0.2167], ["Ga", 0.8333, 0.6667, 0.2167], ["Ga", 0.8333, 0.1667, 0.2167], ["N", 0.1667, 0.6667, 0.2301], ["N", 0.3333, 1.0, 0.2301], ["N", 0.1667, 0.1667, 0.2301], ["N", 0.3333, 0.5, 0.2301], ["N", 0.5, 0.8333, 0.2301], ["N", 0.5, 0.3333, 0.2301], ["N", 0.6667, 0.6667, 0.2301], ["N", 0.8333, 1.0, 0.2301], ["N", 0.6667, 0.1667, 0.2301], ["N", 0.8333, 0.5, 0.2301], ["N", 0.0, 0.8333, 0.2301], ["N", 1.0, 0.3333, 0.2301], ["H", 0.3333, 1.0, 0.2513], ["H", 0.1667, 0.1667, 0.2513], ["H", 0.3333, 0.5, 0.2513], ["H", 0.5, 0.8333, 0.2513], ["H", 0.6667, 0.6667, 0.2513], ["H", 0.6667, 0.1667, 0.2513], ["H", 0.8333, 0.5, 0.2513], ["H", 0.0, 0.8333, 0.2513], ["H", 1.0, 0.3333, 0.2513], ["O", 0.6413, 0.9436, 0.7974], ["O", 0.4529, 0.4739, 0.8646], ["O", 0.4585, 0.3567, 0.7564], ["O", 0.6473, 0.3247, 0.9629], ["La", 0.6394, 0.6354, 0.827], ["La", 0.131, 0.0165, 0.8244], ["Zn", 0.5031, 0.6614, 0.8843], ["O", 0.5539, 0.3034, 0.9101], ["Zn", 0.4761, 0.9963, 0.7067], ["Zn", 0.9936, 0.3204, 0.6423], ["Zn", 0.5051, 0.3571, 0.9454], ["Zn", 0.4899, 0.3349, 0.6404], ["Zn", 0.0334, 0.8194, 0.648], ["Zn", 0.4717, 0.2993, 0.7942], ["Zn", 0.1044, 0.7847, 0.7594], ["O", 0.2805, 0.1046, 0.8668], ["Zn", 0.6665, 0.1594, 0.6384], ["Zn", 0.4568, 0.5261, 0.7432], ["O", 0.1719, 0.3515, 0.9615], ["Zn", 0.8384, 0.5063, 0.6444], ["Zn", 0.4817, 0.838, 0.8265], ["O", 0.8374, 0.0062, 0.7135], ["O", 0.6596, 0.84, 0.6206], ["La", 0.9293, 0.5025, 0.7163], ["Zn", 0.2631, 0.3997, 0.8798], ["Zn", 0.3214, 0.4924, 0.64], ["Zn", 0.7483, 0.0126, 0.8499], ["O", 0.492, 0.1704, 0.7209], ["O", 0.504, 0.5139, 0.9612], ["O", 0.3551, 0.8975, 0.9028], ["Zn", 0.2224, 0.7182, 0.6894], ["Zn", 0.2119, 0.5572, 0.7923], ["O", 0.0599, 0.3633, 0.7942], ["Zn", 0.9961, 0.3305, 0.9466], ["O", 0.003, 0.5979, 0.8987], ["O", 0.3006, 0.6896, 0.8216], ["Zn", 0.9911, 0.4448, 0.8734], ["O", 0.931, 0.5173, 0.8438], ["O", 0.2084, 0.9281, 0.7883], ["O", 0.0472, 0.6669, 0.6698], ["Zn", 0.1535, 0.178, 0.9462], ["La", 0.1789, 0.2738, 0.766], ["Zn", 0.8235, 0.9362, 0.7973], ["O", 0.8369, 0.6641, 0.9589], ["Zn", 0.149, 0.1252, 0.6421], ["La", 0.7168, 0.0517, 0.7532], ["O", 0.279, 0.3783, 0.7221], ["Zn", 0.6132, 0.2762, 0.6884], ["O", 0.673, 0.7351, 0.6728], ["Zn", 0.3205, 0.9318, 0.8654], ["O", 0.2815, 0.8782, 0.7333], ["O", 0.3601, 0.8956, 0.675], ["O", 0.9745, 0.7947, 0.733], ["La", 0.5029, 0.2929, 0.8625], ["O", 0.1705, 0.595, 0.7208], ["O", 0.9424, 0.0648, 0.7677], ["O", 0.0003, 0.8734, 0.9048], ["O", 0.0087, 0.007, 0.9612], ["Zn", 0.9782, 0.2001, 0.8915], ["Zn", 0.19, 0.4466, 0.6988], ["Zn", 0.676, 0.6806, 0.9462], ["La", 0.7002, 0.9826, 0.9329], ["O", 0.9824, 0.9686, 0.6252], ["Zn", 0.8211, 0.8371, 0.8869], ["O", 0.0822, 0.3388, 0.8618], ["O", 0.9876, 0.4839, 0.6236], ["O", 0.542, 0.16, 0.7783], ["O", 0.1387, 0.8301, 0.8475], ["O", 0.3311, 0.1966, 0.9614], ["O", 0.6568, 0.1278, 0.6787], ["O", 0.8492, 0.6733, 0.6258], ["O", 0.6545, 0.7455, 0.911], ["O", 0.834, 0.1731, 0.6238], ["Zn", 0.8406, 0.1748, 0.6968], ["O", 0.7876, 0.1992, 0.8301], ["O", 0.0692, 0.6286, 0.7832], ["Zn", 0.3496, 0.727, 0.7401], ["O", 0.8096, 0.2636, 0.7317], ["O", 0.6386, 0.6365, 0.7262], ["O", 0.7849, 0.4872, 0.7558], ["O", 0.0001, 0.3413, 0.6822], ["O", 0.7801, 0.7481, 0.7892], ["La", 0.8122, 0.4542, 0.9285], ["Zn", 0.327, 0.9907, 0.6434], ["Zn", 0.7866, 0.6663, 0.7539], ["O", 0.2805, 0.2279, 0.8052], ["Zn", 0.3592, 0.2565, 0.7148], ["O", 0.1595, 0.3095, 0.6269], ["O", 0.3588, 0.5948, 0.7654], ["O", 0.18, 0.8531, 0.9582], ["Zn", 0.1352, 0.0474, 0.8929], ["O", 0.8113, 0.7119, 0.8581], ["Zn", 0.606, 0.105, 0.8116], ["La", 0.5065, 0.8118, 0.6545], ["O", 0.6853, 0.8367, 0.9654], ["O", 0.93, 0.0409, 0.8303], ["Zn", 0.9784, 0.9781, 0.7353], ["Zn", 0.7916, 0.8084, 0.6398], ["Zn", 0.3429, 0.5169, 0.9444], ["O", 0.4965, 0.9993, 0.6237], ["Zn", 0.3481, 0.0451, 0.7595], ["O", 0.6193, 0.4051, 0.8204], ["Zn", 0.1713, 0.9403, 0.7077], ["Zn", 0.1547, 0.6512, 0.6372], ["Zn", 0.0028, 0.8434, 0.9445], ["O", 0.4809, 0.0137, 0.8418], ["O", 0.3334, 0.6679, 0.9622], ["O", 0.9998, 0.5025, 0.96], ["Zn", 0.6824, 0.8163, 0.7096], ["O", 0.7602, 0.4709, 0.6823], ["O", 0.3222, 0.5606, 0.9058], ["O", 0.1774, 0.8297, 0.6218], ["O", 0.4798, 0.3505, 0.6809], ["O", 0.1586, 0.2222, 0.9065], ["Zn", 0.1806, 0.7634, 0.8138], ["O", 0.8202, 0.0191, 0.8881], ["O", 0.5243, 0.9988, 0.9612], ["Zn", 0.9686, 0.687, 0.8658], ["O", 0.5962, 0.8021, 0.8529], ["O", 0.1567, 0.9924, 0.67], ["O", 0.4802, 0.4895, 0.6242], ["Zn", 0.6172, 0.3142, 0.7483], ["O", 0.1967, 0.09, 0.7346], ["O", 0.3213, 0.6589, 0.6213], ["O", 0.8432, 0.165, 0.9624], ["O", 0.3145, 0.5922, 0.6727], ["O", 0.909, 0.3153, 0.9097], ["O", 0.662, 0.334, 0.6257], ["La", 0.8642, 0.4319, 0.8021], ["Zn", 0.9875, 0.243, 0.8265], ["La", 0.4041, 0.0626, 0.935], ["O", 0.5355, 0.8676, 0.7229], ["Zn", 0.6313, 0.5515, 0.6878], ["La", 0.206, 0.6879, 0.9259], ["O", 0.3309, 0.1582, 0.625]]}, "definitions": "The barrier for holes is the channel's valence edge less the insulator's, and that for electrons is the insulator's conduction edge less the channel's. By our own rule, the glass's valence edge passes over one filled level for every 20 anions, which in oxides usually puts it 0.2 to 0.7 eV under the highest, and with nitrogen can put it further. Its conduction edge passes over up to as many empty levels that are spread over fewer than ten atoms.", "run_times": ["r²SCAN and HSE06 on the channel's crystal (4 atoms): 11 s on 16 vCPUs (Intel Xeon).", "melt, quench and vibrations of the glass with PET-MAD, 6 runs (126 atoms): 1,980 to 3,028 s each on 4 vCPUs (AMD EPYC).", "r²SCAN relaxation of the glass in the DFT code, 6 runs (126 atoms): 146 to 790 s each on 16 vCPUs (AMD EPYC).", "levels of the glass in the DFT code, once with HSE06 and twice with dielectric-dependent PBE0, 6 runs (126 atoms): 514 to 876 s each on 16 vCPUs (AMD EPYC).", "melt and quench of the insulator on the channel with PET-MAD, 10 runs (303 atoms): 1,223 to 1,751 s each on 16 vCPUs (AMD EPYC).", "r²SCAN relaxation of the stack in the DFT code, 10 runs (393 atoms): 594 to 1,675 s each on 16 vCPUs (Intel Xeon)."]}